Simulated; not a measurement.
{"formula": "CdPa4O10", "space_group": "I4/m", "property": "band gap", "method": {"name": "HSE06, without phonons or spin–orbit coupling", "program": "dft", "known_error": "We have no test on such magnets, and in our tests on four magnetic dioxides of actinides HSE06 missed the measured gap by 0.3 eV on average."}, "notes": ["The least direct gap is taken within one spin.", "HSE06's band edges were sought on its k-mesh, at points where the ground state's bands lie at or near their edges, and where its own levels pointed to a narrower gap. So a place that symmetry doesn't fix is usually taken from those bands, and is only rough.", "HSE06 with spin–orbit coupling isn't set up here for magnets.", "Spin–orbit coupling, which is left out, splits a partly filled f shell, and may change this gap markedly.", "Coordinates of k are in the reciprocal axes of the conventional cell.", "The remaining notes are on the crystal's structure and ground state.", "Few compounds of Pa have been made, so a missing competing phase is likelier than usual.", "A partly filled 5f shell has several states in r²SCAN, and a calculation can end in one that is up to 0.1 eV per atom above the lowest, with another gap and another ranking of the magnetic orders.", "r²SCAN can give a metal moments that are too large, or that the real one lacks, and can choose the wrong order."], "caution": "The crystal's structure or ground state is in some doubt; see the notes after the results.", "values": {"band_gap_eV": 0.1, "gap_type": "indirect", "valence_top_at": "near k = (0.2, 0, 0.6)", "conduction_bottom_at": "Γ", "least_direct_gap_eV": 0.33, "least_direct_gap_at": "Γ", "band_gap_with_spin_orbit_eV": null, "sizes_of_the_largest_moments_within_atomic_spheres_μB": {"Pa": 0.59}}, "structure": {"cell": {"a": 8.569, "c": 5.421}, "sites": [["Cd", "2a", 0, 0, 0], ["Pa", "8h", 0.203, 0.3988, 0], ["O", "4d", 0, 0.5, 0.25], ["O", "16i", 0.1016, 0.2081, 0.2574]], "relaxed_in": "r²SCAN", "starting_structure": "a calculated one from the Alexandria database"}, "ground_state": {"method": "r²SCAN", "program": "dft", "energy_above_hull_meV_per_atom": 36, "band_gap_eV": 0.0, "band_gap_with_spin_orbit_eV": 0.0, "magnetic_order": "ferromagnetic"}, "notes_on_the_results": {"notes": ["Both edges belong to the majority spin.", "HSE06 was started in more than one way, since it can stay in whichever state of an open shell it begins with.", "The run that is given began from a filling of the orbitals that a search in PBEsol+U had found, with a U on the d or f orbitals in its semilocal first stage alone.", "It ends 0.6 meV per atom below the state that HSE06 reaches from r²SCAN's moments alone, on the same structure.", "Its orbitals have less symmetry than the structure, which wasn't relaxed in that state.", "A distortion would probably widen the gap, and an edge may lie at only some of the k-points that the structure makes equivalent.", "Another state of the electrons lies only 0.6 meV per atom above this one in HSE06, and has no gap, so the result hangs on a very small difference in energy.", "The remaining notes are on the crystal's structure and ground state.", "The ground state's moments on protactinium are the spins alone, without the orbital moments that spin–orbit coupling brings. The real moments on protactinium, and their order, may be quite different, or they may vanish.", "r²SCAN puts the filled 5f levels of protactinium too high and the empty ones too low, which can close a gap, and then makes its magnetic order unreliable. Such salts are usually insulators, so the real crystal may well have a gap.", "Spin–orbit coupling takes the ground state's largest spin moment from 0.40 to 0.26 μB."]}, "run_times": {"this_property": ["HSE06 single point with band energies, 4 runs (15 atoms, 5×5×5 k-mesh, spin-polarised): from 8.0 min (bands at 12 k-points) to 43 min (bands at 6 k-points) on 16 vCPUs, summing to 1.7 h.", "PBEsol+U single point, 2 runs (15 atoms, 3×3×3 k-mesh, spin-polarised): 9 to 10 s each on 4 vCPUs (AMD EPYC).", "PBEsol+U search for the lowest filling of the orbitals (15 atoms, 3×3×3 k-mesh, spin-polarised, light settings): 86 s on 4 vCPUs (AMD EPYC).", "Together these used 27 vCPU-hours."]}}